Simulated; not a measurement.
{"formula": "Ba3MgU2O9", "space_group": "P-3m1", "property": "refractive index and optical absorption", "method": {"name": "r²SCAN+U by independent particles, moved to HSE06's gap, without excitons, local fields, phonons or spin–orbit coupling", "program": "dft", "known_error": "We have no test on magnets, and in our tests on 54 other crystals with direct gaps over 1.2 eV, it missed the refractive index measured below the gap by 3% on average."}, "notes": ["In a magnet one shift for all transitions is crude, and those within an ion's own shell, which colour many such crystals, are missing. With uranium, spin–orbit coupling could lower the edge by anything from almost nothing to about 1.2 eV, and no value from this spectrum is corrected for that. If p, d or f levels of uranium form a band edge, spin–orbit coupling mixes them, which can brighten a weak or forbidden transition, though not one that parity forbids. r²SCAN+U misplaces the f levels of uranium, so the transitions from or to them are unreliable.", "Spin–orbit coupling, which is left out, splits a partly filled f shell, and may change the gap and this spectrum markedly.", "The onsets share the error of HSE06's gap. We have no test on such magnets, and in our tests on four magnetic dioxides of actinides HSE06 missed the measured gap by 0.3 eV on average.", "The remaining notes are on the crystal's structure and ground state.", "The ground state's moments on uranium are the spins alone, without the orbital moments that spin–orbit coupling brings. The real moments on uranium, and their order, may be quite different, or they may vanish.", "In our tests on UO₂, CeO₂ and CeF₃, the gap in r²SCAN+U was about 1 to 3 eV too narrow (against the measured gaps in Chen and Kaltsoyannis, J. Phys. Chem. C 126, 11426, 2022; Lukens et al., Chemical Science, 2023; and Itoh et al., Journal of Luminescence, 2009).", "With spin–orbit coupling a gap in r²SCAN+U is usually too narrow, so it needn't be nearer the real one than the gap without.", "r²SCAN+U can choose the wrong magnetic order, or give one to a crystal that really has none."], "caution": "The crystal's structure or ground state is in some doubt; see the notes after the results.", "structure": {"cell": {"a": 6.034, "c": 7.456}, "sites": [["Ba", "1a", 0, 0, 0], ["Ba", "2d", "1/3", "2/3", 0.3485], ["Mg", "1b", 0, 0, 0.5], ["U", "2d", "1/3", "2/3", 0.8213], ["O", "3e", 0.5, 0, 0], ["O", "6i", 0.1665, 0.8335, 0.6649]], "relaxed_in": "r²SCAN+U (U = 1 eV on uranium)", "starting_structure": "a calculated one from the Alexandria database"}, "values": {"refractive_index_at_long_wavelengths": 2.01, "electronic_permittivity": 4.04, "refractive_index_at_589_nm": 2.05, "refractive_index_at_589_nm_by_polarisation": {"across c": 2.05, "along c": 2.06}, "birefringence_at_long_wavelengths": 0.015, "birefringence_at_589_nm": 0.018, "abbe_number": 35, "onset_of_direct_absorption_at_1_per_μm_eV": 5.06, "onset_above_band_gap_eV": 1.26, "onset_of_direct_absorption_at_10_per_μm_eV": 5.26, "direct_absorption_at_589_nm_per_μm": 0, "efficiency_of_an_ideal_solar_cell_0.5_μm_thick_by_direct_absorption_percent": 0.1}, "ground_state": {"method": "r²SCAN+U", "program": "dft", "energy_above_hull_meV_per_atom": 0, "magnetic_order": "antiferromagnetic"}, "notes_on_the_results": {"notes": ["Every transition is moved up by 1.18 eV, which makes the least direct gap 3.81 eV, as in HSE06. That is also its band gap, to within 0.02 eV.", "The transition across r²SCAN+U's least direct gap, at Γ, is weak: its Kane energy 2|p|²/m is 0.02 eV, as a mean over polarisations (0.02 across c and 0.00 along c). That is summed over the 2 transitions within about 0.03 eV of the lowest. The first transition at that point whose mean Kane energy is 1 eV or more lies 2.33 eV higher.", "Direct absorption that is under 1 per μm, but can still matter in a thick piece, begins at the least direct gap of 3.81 eV.", "The polarisations' onsets lie close together: their spread, from where one reaches 1 per μm to where all do, is 0.05 eV.", "Up to 11 eV, the mean ε₂, smoothed by 0.1 eV, has peaks of 3.0 at 5.8 eV, 4.1 at 7.0 eV and 6.9 at 8.8 eV.", "The remaining notes are on the crystal's structure and ground state.", "One compound that might be among its lowest competing phases, Ba₁₇U₁₁O₄₂ (from the Materials Project, space group P-1, with 70 atoms in its primitive cell), went uncalculated, so the energy above the hull may be too low."]}, "run_times": {"this_property": ["HSE06 single point with band energies, 2 runs (15 atoms, 36 k-points, bands at 3 k-points, spin-polarised): 91 s to 2.4 min each on 16 vCPUs.", "PBEsol+U single point, 2 runs (15 atoms, 18 k-points, spin-polarised): 13 to 29 s each on 4 vCPUs (Intel Xeon).", "PBEsol+U search for the lowest filling of the orbitals (15 atoms, 18 k-points, spin-polarised, light settings): 20 s on 4 vCPUs (Intel Xeon).", "r²SCAN+U single point with independent-particle optics, 2 runs (15 atoms, 144 k-points, spin-polarised): 2.2 min (1 k-point for the optics, 64 empty bands) and 48 min (88 empty bands, k·p interpolation between the k-points) on 4 vCPUs (Intel Xeon).", "Together these used 4.5 vCPU-hours."]}}